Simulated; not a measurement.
{"formula": "Cs2CuU3O12", "space_group": "R-3m", "property": "relaxed structure and formation energy", "method": {"name": "r²SCAN", "program": "dft", "known_error": "On compounds of Pa to Cm in our tests, with or without rVV10, it missed over 50 measured formation enthalpies by 0.07 to 0.08 eV per atom and 147 volumes by 2.2% on average. Its competing phases and elements may have used any of our builds. Put on one zero, their energies agreed within 0.13 meV per atom in nine of ten, but about one magnetic run in fifty ended in another state."}, "notes": ["A learned potential took the relaxation's first steps, and DFT finished it. No distortion of lower symmetry was looked for, except any that an order of spins or orbitals brings, so the crystal may be unstable against one.", "The values with spin–orbit coupling rest on a further run, with no atom moved and the spins started along c. All the others leave it out. With Pa to Cm we haven't tested the coupling's effect on the formation energy against measurement, and it can differ much between functionals and between programs.", "The hull is built from a list of measured and predicted phases of these elements, in the same method. Most of those were relaxed by a learned potential and then loosely by DFT, which in a few left the potential's cell as it was.", "In our tests the cohesive energies of 22 transition metals missed by 0.4 eV per atom on average, and a compound carries its elements' errors in proportion.", "In our tests the cohesive energies of Th to Cm missed by up to 1 eV per atom.", "The states at the Fermi level are averaged over about 0.1 eV.", "A label such as O1 counts that element's sites, in the structure's order.", "The formation energy is relative to bcc Cs, fcc Cu, α-U and O₂ molecules.", "Our list of phases has no other structure of this formula, so none was compared.", "Uranium has no stable isotope, so this crystal is radioactive.", "Without a U, r²SCAN can turn an insulating oxide or halide with moments into a metal.", "r²SCAN can give a metal moments that are too large, or that the real one lacks, and can choose the wrong order."], "values": {"formation_energy_eV_per_atom": -2.597, "energy_above_hull_meV_per_atom": 77, "cohesive_energy_eV_per_atom": 5.69, "band_gap_eV": 0.0, "states_at_fermi_level_per_eV_per_atom": 0.39, "unenhanced_sommerfeld_coefficient_mJ_per_K2_per_mol_of_atoms": 0.93, "density_g_per_cm3": 6.53, "volume_Å3_per_atom": 17.44, "magnetic_order": "ferromagnetic", "kind_of_order_is_decided_in_this_method": true, "net_moment_μB_per_formula_unit": 1.58, "formation_energy_with_spin_orbit_eV_per_atom": -2.657, "band_gap_with_spin_orbit_eV": 0.0, "states_at_fermi_level_with_spin_orbit_per_eV_per_atom": 0.32, "dimensions_of_bonding": 3, "is_polar": false, "nearest_neighbours_Å": {"Cu–O": 1.94, "U–O": 1.94, "Cs–O": 3.3}, "neighbours": {"Cs": "9 O (3 at 3.30, 3 at 3.42 and 3 at 3.48 Å) [9 more O at 3.99 to 4.02 Å]", "Cu": "6 O at 1.94 Å [CuO₆ octahedron]", "U": "6 O (2 at 1.94 and 4 at 2.13 Å) [UO₆ octahedron]", "O1": "1 U at 1.94 Å, 1 Cu at 1.94 Å and 1 Cs at 3.42 Å", "O2": "2 U at 2.13 Å (135° apart) and 2 Cs at 3.30 and 3.48 Å"}, "shortest_distances_of_other_pairs_Å": {"Cu–U": 3.7, "U–U": 3.94}, "lowest_mixture_of_other_formulas": [{"formula": "Cs4U5O17", "space_group": "Pbcn", "share_of_atoms": 0.722, "formation_energy_eV_per_atom": -3.082}, {"formula": "Cu3O4", "space_group": "P2_1/c", "share_of_atoms": 0.13, "formation_energy_eV_per_atom": -0.668, "structure_is_by_analogy": true}, {"formula": "UO3", "space_group": "I4/mmm", "share_of_atoms": 0.111, "formation_energy_eV_per_atom": -3.24, "structure_is_from": "our own calculations"}, {"formula": "O2", "space_group": "C2/m", "share_of_atoms": 0.037, "formation_energy_eV_per_atom": -0.028, "structure_is_from": "the Materials Project"}], "energy_above_that_mixture_meV_per_atom": 77}, "structure": {"cell": {"a": 7.88, "c": 17.517}, "sites": [["Cs", "6c", 0, 0, 0.3709], ["Cu", "3a", 0, 0, 0], ["U", "9d", 0.5, 0, 0.5], ["O", "18h", 0.1178, 0.8822, 0.9376], ["O", "18h", 0.1265, 0.8735, 0.1982]], "relaxed_in": "r²SCAN", "before_relaxation": {"source": "a calculated one from the Alexandria database", "space_group": "R-3m", "cell": {"a": 7.911, "c": 17.839}, "sites": [["Cs", "6c", 0, 0, 0.3702], ["Cu", "3a", 0, 0, 0], ["U", "9d", 0.5, 0, 0.5], ["O", "18h", 0.1186, 0.8814, 0.9372], ["O", "18h", 0.1264, 0.8736, 0.1981]]}}, "notes_on_the_results": {"notes": ["Through its 6 O, Cu shares corners with 6 U. Through its 6 O, U shares corners with 2 Cu and 4 U (U–O–U 135°). That count leaves out Cs.", "Its Fermi level lies about 0.2 eV below a gap of about 0.6 eV, with 1 hole between them for every 18 atoms."]}, "run_times": {"relaxation_and_ground_state": ["The learned potential PET-OMat, first guess at the structure, which DFT may not use (18 atoms): 14 s on 4 vCPUs (Intel Xeon).", "r²SCAN single point, 4 runs (18 atoms): from 17 s (4×4×4 k-mesh, light settings) to 32 s (4×4×4 k-mesh, spin-polarised, light settings) on 4 vCPUs (Intel Xeon), summing to 1.7 min.", "r²SCAN single point, 10 runs (spin-polarised): from 16 s (18 atoms, 50 k-points, light settings) to 6.3 min (72 atoms, 128 k-points) on 16 vCPUs, summing to 16 min.", "r²SCAN relaxation, 3 runs (spin-polarised): from 3.2 min (18 atoms, 5×5×5 k-mesh, 7 steps) to 35 min (72 atoms, 30 k-points, 6 steps) on 16 vCPUs (Intel Xeon), summing to 45 min.", "r²SCAN single point with band energies, 2 runs (18 atoms, 8×8×8 k-mesh, spin-polarised): 16 s (bands at 30 k-points) and 60 s (bands at 101 k-points) on 16 vCPUs.", "r²SCAN single point with density of states (18 atoms, 4×4×4 k-mesh, 8×8×8 k-mesh for the density of states, spin-polarised): 36 s on 16 vCPUs (Intel Xeon).", "r²SCAN+SOC single point with density of states (18 atoms, 4×4×4 k-mesh, 8×8×8 k-mesh for the density of states): 1.7 min on 16 vCPUs (Intel Xeon).", "Together these used 17 vCPU-hours."]}}